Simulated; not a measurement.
{"film": "amorphous InGaZnO₄ of low density (5.53 g/cm³)", "defect": "an oxygen vacancy", "method": "Plane-wave PAW DFT in VASP 6.6.1, with the potentials In_d, Ga_d_GW, Zn, O and H, at 450 eV, in a periodic amorphous cell of about 72 metal atoms, made self-consistent at the one k-point (¼, ¼, ¼). Each run begins with a rough one in PBEsol, which in a charged cell gives a BRMIX warning, as it starts from neutral atoms. Every run is a single point at a structure that r²SCAN relaxed in our DFT code, in a cell that a learned potential had quenched. A defect's structure is a minimum from a search about one site. It needn't be the lowest there, nor its charge the stable one. The cell has one defect for about 100 O, and a uniform background cancels any charge. Its O are matched to the perfect film's by the least movement, which also names any vacant site, and a distance from the defect is from the nearest of that site and its H. r²SCAN and LAK are meta-GGAs, and HSE06 is a screened hybrid. A shift is a core electron's binding energy, as XPS sees it, less its element's mean in the perfect cell. An initial-state shift has no hole, and is that of the depth of r²SCAN's 1s level, for the metals too. A shift with the hole comes from the cost in total energy of taking an electron from one atom's O 1s, In 3d, Ga 2p or Zn 2p shell and out of the cell, while the valence electrons relax, without spin, and the atoms and the other core electrons are held. That cost less the 1s level's depth is set against its mean over eight O, or two atoms of that metal, drawn at random from the perfect cell, and the difference is added to the initial-state shift. A defect's cell is aligned with the perfect one on the levels of the half of the atoms that lie furthest from the defect. The atoms described are any hydroxyl's O, the nearest metal to any H on metal and, where electrons are trapped, the nearby metal or pair of metals whose spheres gain most s electrons in r²SCAN. Beside an H, those must also match the metals that hold the electrons in our DFT code. If that leaves no O or no metal, the most changed one is added, which is that within 4 Å whose 1s level the defect moves most, up or down. In, Ga and Zn count as bonded to O within 2.65, 2.35 and 2.5 Å, and to H within 2.45, 2.2 and 2.25, and H to O within 1.3.", "film's_making": "The film is modelled by 8 cubic, periodic and stoichiometric cells of 168 atoms, with no surface and no hydrogen of their own. A learned potential cooled each from a melt, at 10 K/ps from 1,900 to 700 K, in a swollen box that it then released, which left it less dense, with wider voids. r²SCAN relaxed the cells to zero pressure, though a cube keeps a shear stress of about 1 GPa, and aged them: it put a vacancy (neutral, and +2) or a proton at each O, or a hydride beside each metal atom, relaxed, undid that and relaxed again, and kept any form that was over 0.04 eV lower with no O–O or metal–metal bond. A wider search can still find lower ones. A sputtered or ALD film isn't made so, and its structure may differ.", "known_errors": "An initial-state shift can have the wrong sign beside a defect: in our first 450 or so defects, r²SCAN's hole added 0.4 to 1.0 eV at a hydroxyl, and took 0.3 to 1.0 eV from a metal with trapped electrons, 0.2 ± 0.1 from a hydride's metal and 0.1 ± 0.2 from an O beside a vacancy. Beside a charged defect that was alone, with no free carriers, the shifts would be roughly 0.2 eV higher for each positive charge and lower for each negative one, which can be 100% of them, and that isn't added. The few drawn atoms leave the zero of the shifts with a hole unsure by about 0.04 eV, or 8% of a shift of 0.5 eV. In five defects' cells, a cutoff of 600 eV or four k-points moved r²SCAN's shifts by at most 0.01 eV, or 2% of their mean size. Between gases, such shifts were within about 5% of those of PySCF with all electrons, though each metal had only two or three gases. No larger cell was tried, and no second code has repeated a film.", "lab_check": "Against hydroxyls' measured O 1s shifts in eight crystalline hydroxides and oxyhydroxides, r²SCAN's were 14% (0.16 eV) off on average, mostly too small, which passes our bar of 25%. LAK's and HSE06's were 12% off. In amorphous InGaZnO₄, ZnGa₂O₄ and ZnAl₂O₄, seven separations of O 1s from a metal's line, less the same in that metal's own oxide, were 92% (0.23 eV) off in r²SCAN, which misses that bar, though the sources themselves scatter by 0.1 to 0.3 eV. The shifts of metal–metal bonds in GaSe and InSe had the right sign and were 33% too small, but are too few for a test. No shift at a vacancy or a hydride was checked.", "series": "XPS shifts: oxygen vacancies in amorphous InGaZnO₄ of low density (5.53 g/cm³)", "cell": {"name": "cell 8, site 85", "atoms_with_no_defect": "In24 Ga24 Zn24 O96", "side_Å": 13.19, "film's_density_g/cm³": 5.53}, "charge": "0", "metals_about_the_vacant_site_in_the_perfect_film": "In2Zn", "atoms_within_4_Å_of_the_defect_or_described_below,_by_their_numbers_in_this_cell,_xyz_in_Å": "the vacant site: 0.00 0.00 0.00; In 21: -0.34 1.31 -0.78; In 15: -0.70 -1.75 -0.17; O 130: 1.65 2.25 -0.26; O 72: 1.07 -2.46 0.87; O 152: 0.34 0.79 -2.82; O 135: -2.66 -1.48 0.91; O 149: -2.17 -1.43 -1.92; O 116: 2.77 0.23 1.95; Zn 57: 3.18 1.22 0.31; Zn 69: 2.15 -1.60 2.16; Zn 61: -1.29 -0.20 -3.26; O 81: -0.05 -3.14 -1.73; O 136: -1.94 0.42 3.08; O 153: 3.43 0.11 -1.31; O 127: -3.25 1.32 -1.13; O 110: -0.81 3.35 -1.31; O 124: -2.33 2.58 1.25; Zn 63: 2.34 0.03 -2.88; O 118: 0.86 -1.01 3.67", "atoms": [{"line": "O 1s of atom 152", "is": "the most changed O within 4 Å", "neighbours_(and_how_many_O_each_metal_has)": "Zn at 1.96 Å (4 O), Zn at 2.14 Å (4 O), In at 2.14 Å (6 O), In at 2.21 Å (3 O)", "from_the_defect_Å": 2.95, "in_the_perfect_film": "Zn at 1.89 Å (4 O), In at 2.06 Å (6 O), In at 2.11 Å (6 O)", "moved_from_there_Å": 0.57, "initial-state_shift_in_r²SCAN_eV": 0.32, "of_which_the_change_from_the_perfect_film_eV": 0.73, "shift_with_the_hole_eV": {"r²SCAN": -0.11, "LAK": -0.12, "HSE06": -0.16}}, {"line": "In 3d of atom 21", "is": "a metal with a share of the trapped electrons", "neighbours": "O at 2.15, 2.21 and 2.26 Å; nearest metal Zn at 3.05 Å", "from_the_defect_Å": 1.56, "in_the_perfect_film": "O at 2.07, 2.07, 2.11, 2.28, 2.39 and 2.48 Å; nearest metal Zn at 3.10 Å", "moved_from_there_Å": 0.59, "s_electrons_gained_in_r²SCAN": 0.2, "initial-state_shift_in_r²SCAN_eV": 0.48, "of_which_the_change_from_the_perfect_film_eV": 0.62, "shift_with_the_hole_eV": {"r²SCAN": -0.2, "LAK": -0.14, "HSE06": -0.23}}, {"line": "In 3d of atom 15", "is": "a metal with a share of the trapped electrons", "neighbours": "O at 2.17, 2.20, 2.25, 2.31 and 2.39 Å; nearest metal In at 3.14 Å", "from_the_defect_Å": 1.89, "in_the_perfect_film": "O at 2.05, 2.17, 2.18, 2.21, 2.24 and 2.42 Å; nearest metal Ga at 3.12 Å", "moved_from_there_Å": 0.21, "s_electrons_gained_in_r²SCAN": 0.05, "initial-state_shift_in_r²SCAN_eV": 0.57, "of_which_the_change_from_the_perfect_film_eV": 0.76, "shift_with_the_hole_eV": {"r²SCAN": -0.02, "LAK": -0.02, "HSE06": -0.05}}], "other_atoms_within_4_Å": {"columns": "the atom (and its neighbours), its distance from the defect in Å, its initial-state shift in r²SCAN, and the change in that from the perfect film, in eV", "rows": ["O 130 (InGaZn2) 2.80 0.51 0.43", "O 72 (InGaZn) 2.82 0.07 0.34", "O 135 (In2Ga2) 3.17 0.14 0.17", "O 149 (In3Zn) 3.23 -0.08 0.12", "O 116 (InZn3) 3.40 0.30 0.18", "Zn 57 (4 O) 3.42 0.33 0.65", "Zn 69 (4 O, was 5 O) 3.44 0.28 0.28", "Zn 61 (4 O) 3.51 0.01 0.34", "O 81 (In4) 3.59 -0.11 -0.02", "O 136 (InGa2) 3.66 -0.08 0.01", "O 153 (GaZn2) 3.68 -0.11 -0.09", "O 127 (InGa2, was In2Ga2) 3.68 0.13 -0.47", "O 110 (In2Zn) 3.68 -0.37 0.26", "O 124 (In2Ga, was In3Ga) 3.69 -0.21 -0.44", "Zn 63 (4 O) 3.71 0.10 -0.28", "O 118 (InGa2Zn) 3.91 0.15 0.21"]}, "initial-state_shifts_in_r²SCAN_of_the_cell's_95_O": {"mean_change_from_the_perfect_film_of_the_13_within_4_Å_eV": 0.11, "greatest_eV": {"here": 1.18, "at_the_same_sites_in_the_perfect_film": 1.15}, "number_over_+0.8_eV": {"here": 2, "at_the_same_sites_in_the_perfect_film": 2}}, "mean_seconds_for_one_hole_on_16_vCPUs,_with_the_last_two_starting_from_r²SCAN's_orbitals": {"the start in PBEsol": 277, "r²SCAN": 448, "LAK": 716, "HSE06": 2964}, "run_times": ["r²SCAN ground state, with core levels and field gradients, in VASP, 2 runs (167 to 168 atoms): 727 to 925 s each on 16 vCPUs (AMD EPYC).", "single points with a core hole in r²SCAN, then LAK, then HSE06, in VASP, 3 runs (167 atoms): 3,079 to 5,615 s each on 16 vCPUs (AMD EPYC, Intel Xeon).", "LAK ground state, with core levels and field gradients, in VASP (167 atoms): 899 s on 16 vCPUs (AMD EPYC).", "HSE06 ground state, with core levels and field gradients, in VASP (167 atoms): 3,183 s on 16 vCPUs (AMD EPYC)."]}